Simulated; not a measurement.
{"formula": "RuPdAl2", "space_group": "P4/mmm", "property": "surface energy and work function", "of": {"face": "(1 1 0)", "termination": "RuPdAl2, with RuPdAl2 at 2.15 Å beneath it as cut"}, "method": {"name": "r²SCAN on a slab", "program": "dft", "known_error": "In our r²SCAN tests, work functions were 0.2 eV too low on average and up to 0.7 (37 faces of 16 crystals), and five elements' mean surface energies within 21% of measurement; compounds' are untested."}, "notes": ["The surface stress is rough: in our test on one face of a metal, it went from 0.8 to 1.9 N/m with the mesh and the thickness.", "The slab is bare and stoichiometric. A learned potential (PET-OMat) chose its cut and starting positions, from which r²SCAN relaxed it. A reconstruction may have been missed, and no other thickness was tried."], "values": {"surface_energy_J_per_m2": 2.01, "work_function_eV": 4.83, "tensile_surface_stress_averaged_over_directions_N_per_m": 2.8, "outer_atoms_move_out_from_slab_middle_A": {"Ru": -0.02, "Pd": -0.1, "Al": -0.01}}, "structure": {"cell": {"a": 3.036, "c": 5.927}, "sites": [["Ru", "1a", 0, 0, 0], ["Pd", "1b", 0, 0, 0.5], ["Al", "2h", 0.5, 0.5, 0.2329]], "relaxed_in": "r²SCAN", "starting_structure": "a calculated one from the Alexandria database", "slab": {"atoms": 28, "thickness_A": 15.0, "surface_cell": {"a": 4.29, "b": 5.93, "gamma": 90.0}}}, "ground_state": {"method": "r²SCAN", "program": "dft", "energy_above_hull_meV_per_atom": 0, "magnetic_order": "none"}, "notes_on_the_results": {"notes": ["The cut breaks 15.7 Al–Al (3.04 Å), 15.7 Pd–Al (2.67 Å), 15.7 Ru–Al (2.55 Å), 7.9 Pd–Pd (3.04 Å) and 7.9 Ru–Ru (3.04 Å) bonds per nm², for the two new faces together."]}, "run_times": {"this_property": ["The learned potential PET-OMat, first guess at the structure, which DFT may not use (4 atoms): 10 s on 4 vCPUs (AMD EPYC).", "The learned potential PET-OMat, screening and relaxations of candidate slabs, 3 runs (at most 112 atoms): from 21 s (1 face) to 1.7 min (14 faces) on 16 vCPUs, summing to 2.5 min.", "r²SCAN relaxation in a fixed cell, 6 runs (cell with vacuum): from 13 s (12 atoms, 144 k-points, 4 steps) to 33 s (40 atoms, 42 k-points, 5 steps) on 16 vCPUs, summing to 2.3 min.", "r²SCAN single point, 4 runs: from 9 s (4 atoms, 3,564 k-points) to 24 s (12 atoms, 324 k-points, cell with vacuum) on 4 vCPUs (AMD EPYC), summing to 71 s.", "r²SCAN single point, 7 runs: from 9 s (8 atoms, 1,980 k-points) to 39 s (24 atoms, 162 k-points, cell with vacuum) on 16 vCPUs, summing to 2.7 min.", "Together these used 2.1 vCPU-hours.", "These runs were for 6 cuts of its faces together."]}}